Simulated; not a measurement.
{"material": "Rh₂P on c-BN(001)", "family": "contacts to nitride semiconductors", "design": {"semiconductor": "c-BN", "face": "(001)", "contact": "Rh2P"}, "name": "Rh₂P on c-BN(001)", "semiconductor": "c-BN", "semiconductor_face": "(001)", "contact": "Rh2P", "contact_structure": "relaxed from COD 1539071", "contact_space_group": "Fm-3m", "spin": "none, so any magnetic order is left out", "terminating_element": null, "segregated_element": null, "method": "Periodic cells of alternating semiconductor and contact, each with two interfaces and its own orientation of the contact, which takes the strain. The learned potential PET-MAD chose each cell's endings and arrangement. Our DFT code then relaxed all but the semiconductor's middle in r²SCAN (PAW, 480 eV). A barrier joins r²SCAN's Fermi level to the bulk's HSE06 band edges through the electrostatic potential in that middle, with spin–orbit coupling in the valence edge. It and the interface energy are means of the cell's two interfaces. The interface energy is against the bulk semiconductor and the strained contact, whose strain energy is the learned potential's, at the chemical potentials given, which are in the middle of any range that is left free, and against the pure element for any added atoms. That with no reservoir has each cell at the potentials that favour it least, of those that the two crystals allow. A relaxation has settled once its forces are under 0.12 eV/Å and the next step promises under 0.03 eV, or once they are under 0.35 eV/Å and two steps have gained under 0.03 eV.", "check_against_measurements": {"summary": "This method failed its comparison with measurements on such contacts. Against published electron barriers of 13 contacts on GaN and AlN, it was 1.16 eV off (root mean square), though studies of n-type and p-type layers differ by more than that among themselves. Within one study, the difference between two contacts was 1.00 eV off, which is worse than the 0.42 eV of predicting none. AlGaN₂, BN, most compounds and interface energies are unchecked. That comparison came before the search was made to favour stoichiometric faces, and a rerun of most of its cases was still worse than predicting none. The calculated gaps of GaN and AlN are 3.15 and 5.61 eV, against a measured 3.43 (Liu et al., MRS Proceedings) and 6.02 (Physical Review B 82, 075208, 2010). So these values are this method's, and aren't known to be a real contact's.", "properties": {}}, "notes": ["with one cell, the barrier is that of the arrangement found, and another search could give a different one", "every interface is clean and at 0 K; the search lets the outer 3 to 4 Å of each crystal mix, which for a reactive metal can take up most or all of the contact, as that may be only 11 Å thick", "the search is short and can miss the lowest arrangement, and the barriers have no image lowering or band bending", "the k-mesh is shifted to leave out the zone's centre, so states at a band's very edge aren't sampled; a negative barrier means that the Fermi level lies in the band, and its size is rough", "VASP supplied the band edges' small steps from the k-mesh to the true extrema, and the spin–orbit shift", "in choosing the cells, any more or less N than a stoichiometric face has was priced at whichever end of the semiconductor's range of chemical potentials favours it least"], "electron_barrier_eV": 3.82, "hole_barrier_eV": 1.96, "hse06_band_gap_eV": 5.78, "interface_energy_J_per_m2": 4.78, "interface_energy_with_no_reservoir_J_per_m2": 5.73, "values_are": "means over the cells", "cells_without_a_result": 0, "barrier_standard_error_eV": 0.27, "barrier_standard_error_is": "from the 0.27 eV by which such a contact's cells usually scatter", "chemical_potentials_against_the_elements_eV": {"B": -1.32, "N": -1.32, "Rh": -0.63, "P": -1.27}, "cells": [{"contact_face": "(100)", "contact_strains_percent": [3.8, 3.8], "area_angstrom2": 32.6, "formula": "B46N45P10Rh24", "electron_barrier_eV": 3.82, "hole_barrier_eV": 1.96, "interface_energy_J_per_m2": 4.78, "rough_electron_barriers_at_the_semiconductors_upper_and_lower_faces_from_the_field_in_its_middle_eV": [3.64, 4.0], "k_mesh": [6, 6, 1], "largest_force_eV_per_angstrom": 0.344, "relaxation_settled": true, "thickest_mixed_layer_angstrom": 0.0, "contact_atoms": 34, "contact_atoms_over_3.6_angstrom_from_the_semiconductors": 23, "structure_from_the_learned_potential": {"lattice_angstrom": [[2.555, 5.11, 0.0], [-5.11, 2.555, 0.0], [-1.631, 1.834, 32.313]], "species": ["Rh", "Rh", "Rh", "Rh", "P", "P", "Rh", "Rh", "Rh", "Rh", "B", "B", "B", "N", "N", "N", "N", "N", "B", "B", "B", "B", "B", "N", "N", "N", "N", "N", "B", "B", "B", "B", "B", "N", "N", "N", "N", "N", "B", "B", "B", "B", "B", "N", "N", "N", "N", "N", "B", "B", "B", "B", "B", "N", "N", "N", "N", "N", "B", "B", "B", "B", "B", "N", "N", "N", "N", "N", "B", "B", "B", "B", "B", "N", "N", "N", "N", "N", "B", "B", "B", "B", "B", "N", "N", "N", "N", "N", "B", "B", "B", "B", "B", "N", "N", "N", "N", "N", "B", "B", "B", "Rh", "Rh", "Rh", "Rh", "P", "P", "Rh", "Rh", "Rh", "Rh", "P", "P", "Rh", "Rh", "Rh", "Rh", "P", "P", "Rh", "Rh", "Rh", "Rh", "P", "P"], "cartesian_positions_angstrom": [[-0.232, 2.708, -11.334], [-2.846, 3.877, -11.232], [0.945, 5.305, -11.068], [-1.657, 6.497, -11.025], [-0.986, 4.494, -10.019], [0.317, 0.89, -9.984], [-3.687, 5.17, -8.814], [-1.407, 2.528, -8.822], [-4.647, 2.566, -7.908], [-0.491, 5.105, -7.906], [0.002, 2.562, -7.176], [-2.623, 2.565, -7.11], [-2.497, 5.097, -7.097], [0.02, 1.334, -6.326], [-0.03, 3.782, -6.326], [-2.556, 6.33, -6.292], [-2.58, 1.34, -6.29], [-2.57, 3.832, -6.271], [-1.284, 1.252, -5.465], [1.264, 3.864, -5.458], [-1.289, 6.385, -5.41], [-3.855, 3.845, -5.39], [-1.27, 3.821, -5.397], [1.273, 5.115, -4.53], [-1.281, 2.546, -4.511], [1.267, 2.565, -4.506], [-3.852, 2.559, -4.502], [-1.273, 5.103, -4.505], [-0.002, 5.109, -3.612], [-2.56, 2.553, -3.607], [-2.558, 5.112, -3.61], [-0.012, 0.002, -3.608], [-0.006, 2.555, -3.606], [0.0, 6.387, -2.71], [-2.555, 3.832, -2.71], [-2.555, 6.387, -2.71], [0.0, 1.278, -2.71], [0.0, 3.832, -2.71], [1.278, 3.832, -1.807], [-1.278, 1.278, -1.807], [-1.278, 3.832, -1.807], [-1.278, 6.387, -1.807], [-3.832, 3.832, -1.807], [1.278, 5.11, -0.903], [-1.278, 2.555, -0.903], [-1.278, 5.11, -0.903], [-3.832, 2.555, -0.903], [-3.832, 5.11, -0.903], [-2.555, 5.11, 0.0], [0.0, 0.0, 0.0], [0.0, 2.555, 0.0], [0.0, 5.11, 0.0], [-2.555, 2.555, 0.0], [-2.555, 6.387, 0.903], [0.0, 1.278, 0.903], [0.0, 3.832, 0.903], [0.0, 6.387, 0.903], [-2.555, 3.832, 0.903], [-1.278, 3.832, 1.807], [-1.278, 6.387, 1.807], [-3.832, 3.832, 1.807], [1.278, 3.832, 1.807], [-1.278, 1.278, 1.807], [-1.278, 5.11, 2.71], [-3.832, 2.555, 2.71], [-3.832, 5.11, 2.71], [1.278, 5.11, 2.71], [-1.278, 2.555, 2.71], [0.001, 2.553, 3.608], [0.002, 5.111, 3.616], [-2.555, 2.559, 3.609], [-2.555, 5.112, 3.61], [0.001, -0.0, 3.609], [0.006, 1.278, 4.509], [0.002, 6.394, 4.511], [-2.553, 3.833, 4.51], [-2.556, 6.389, 4.51], [0.005, 3.826, 4.511], [-1.276, 6.385, 5.409], [-3.827, 3.832, 5.417], [-1.274, 3.827, 5.408], [-1.271, 1.284, 5.411], [1.279, 3.838, 5.413], [-1.279, 5.103, 6.305], [1.285, 5.119, 6.308], [-3.828, 2.548, 6.315], [1.268, 2.562, 6.314], [-1.275, 2.558, 6.324], [-2.556, 5.105, 7.205], [0.004, 0.007, 7.209], [0.004, 5.109, 7.211], [-2.527, 2.557, 7.245], [-0.026, 2.556, 7.251], [-0.051, 6.369, 8.098], [0.058, 3.853, 8.101], [-2.606, 3.855, 8.1], [0.049, 1.255, 8.103], [-2.554, 6.39, 8.137], [-3.833, 3.832, 8.925], [-1.262, 6.363, 8.946], [1.267, 3.845, 8.948], [-1.29, 1.037, 9.696], [-1.258, 4.066, 9.691], [-3.573, 2.497, 10.577], [1.019, 2.615, 10.584], [-1.292, 2.574, 11.607], [-2.576, 6.425, 11.7], [-2.033, 4.456, 12.792], [-0.565, 0.709, 12.841], [-3.16, 1.853, 13.09], [0.558, 3.324, 13.063], [0.023, 5.152, 14.389], [-3.829, 3.868, 14.318], [-3.182, 1.963, 15.762], [0.66, 3.214, 15.723], [-0.622, 0.673, 15.677], [-1.902, 4.505, 15.603], [-1.256, 2.599, 17.041], [-2.541, 6.411, 17.041], [-1.903, 4.501, 18.321], [-0.613, 0.674, 18.437], [0.656, 3.234, 18.402], [-3.175, 1.942, 18.462], [0.05, 5.169, 19.738], [-3.832, 3.844, 19.73]]}, "structure_relaxed_in_r2scan": {"lattice_angstrom": [[2.555, 5.11, 0.0], [-5.11, 2.555, 0.0], [-1.724, 1.861, 32.191]], "species": ["Rh", "Rh", "Rh", "Rh", "P", "P", "Rh", "Rh", "Rh", "Rh", "B", "B", "B", "N", "N", "N", "N", "N", "B", "B", "B", "B", "B", "N", "N", "N", "N", "N", "B", "B", "B", "B", "B", "N", "N", "N", "N", "N", "B", "B", "B", "B", "B", "N", "N", "N", "N", "N", "B", "B", "B", "B", "B", "N", "N", "N", "N", "N", "B", "B", "B", "B", "B", "N", "N", "N", "N", "N", "B", "B", "B", "B", "B", "N", "N", "N", "N", "N", "B", "B", "B", "B", "B", "N", "N", "N", "N", "N", "B", "B", "B", "B", "B", "N", "N", "N", "N", "N", "B", "B", "B", "Rh", "Rh", "Rh", "Rh", "P", "P", "Rh", "Rh", "Rh", "Rh", "P", "P", "Rh", "Rh", "Rh", "Rh", "P", "P", "Rh", "Rh", "Rh", "Rh", "P", "P"], "cartesian_positions_angstrom": [[-0.094, 2.732, -11.328], [-2.784, 3.73, -11.186], [0.904, 5.446, -11.015], [-1.799, 6.425, -10.963], [-0.944, 4.486, -10.042], [0.337, 0.854, -10.025], [-3.657, 5.126, -8.849], [-1.354, 2.534, -8.834], [-4.738, 2.586, -7.908], [-0.413, 5.087, -7.91], [-0.005, 2.564, -7.161], [-2.605, 2.549, -7.132], [-2.487, 5.102, -7.113], [0.024, 1.341, -6.322], [-0.016, 3.78, -6.319], [-2.537, 6.331, -6.3], [-2.564, 1.323, -6.303], [-2.554, 3.825, -6.291], [-1.273, 1.253, -5.45], [1.282, 3.854, -5.452], [-1.274, 6.389, -5.414], [-3.836, 3.841, -5.4], [-1.269, 3.821, -5.4], [1.274, 5.108, -4.532], [-1.27, 2.548, -4.512], [1.275, 2.56, -4.514], [-3.838, 2.561, -4.506], [-1.266, 5.104, -4.512], [0.003, 5.108, -3.62], [-2.55, 2.552, -3.614], [-2.554, 5.111, -3.621], [-0.006, 0.003, -3.623], [0.004, 2.553, -3.617], [0.0, 6.387, -2.71], [-2.555, 3.832, -2.71], [-2.555, 6.387, -2.71], [0.0, 1.278, -2.71], [0.0, 3.832, -2.71], [1.278, 3.832, -1.807], [-1.278, 1.278, -1.807], [-1.278, 3.832, -1.807], [-1.278, 6.387, -1.807], [-3.832, 3.832, -1.807], [1.278, 5.11, -0.903], [-1.278, 2.555, -0.903], [-1.278, 5.11, -0.903], [-3.832, 2.555, -0.903], [-3.832, 5.11, -0.903], [-2.555, 5.11, 0.0], [0.0, 0.0, 0.0], [0.0, 2.555, 0.0], [0.0, 5.11, 0.0], [-2.555, 2.555, 0.0], [-2.555, 6.387, 0.903], [0.0, 1.278, 0.903], [0.0, 3.832, 0.903], [0.0, 6.387, 0.903], [-2.555, 3.832, 0.903], [-1.278, 3.832, 1.807], [-1.278, 6.387, 1.807], [-3.832, 3.832, 1.807], [1.278, 3.832, 1.807], [-1.278, 1.278, 1.807], [-1.278, 5.11, 2.71], [-3.832, 2.555, 2.71], [-3.832, 5.11, 2.71], [1.278, 5.11, 2.71], [-1.278, 2.555, 2.71], [0.0, 2.561, 3.611], [0.002, 5.111, 3.615], [-2.557, 2.55, 3.612], [-2.559, 5.11, 3.614], [0.001, 0.001, 3.614], [0.001, 1.284, 4.508], [-0.002, 6.386, 4.52], [-2.559, 3.827, 4.513], [-2.557, 6.388, 4.517], [-0.001, 3.834, 4.524], [-1.279, 6.387, 5.418], [-3.837, 3.835, 5.42], [-1.286, 3.828, 5.422], [-1.273, 1.282, 5.419], [1.278, 3.834, 5.421], [-1.284, 5.108, 6.317], [1.28, 5.113, 6.316], [-3.828, 2.552, 6.317], [1.267, 2.561, 6.317], [-1.276, 2.556, 6.333], [-2.564, 5.103, 7.202], [0.002, 0.007, 7.202], [0.0, 5.112, 7.224], [-2.533, 2.548, 7.247], [-0.024, 2.565, 7.25], [-0.061, 6.369, 8.11], [0.062, 3.856, 8.108], [-2.602, 3.849, 8.096], [0.042, 1.262, 8.097], [-2.557, 6.387, 8.117], [-3.836, 3.836, 8.882], [-1.272, 6.357, 8.947], [1.269, 3.864, 8.949], [-1.267, 1.017, 9.712], [-1.29, 4.086, 9.71], [-3.598, 2.52, 10.564], [1.05, 2.588, 10.564], [-1.297, 2.574, 11.637], [-2.581, 6.432, 11.742], [-2.235, 4.393, 12.69], [-0.374, 0.782, 12.761], [-3.088, 1.668, 13.007], [0.471, 3.544, 12.951], [0.088, 5.165, 14.475], [-3.781, 3.811, 14.319], [-3.144, 1.969, 15.693], [0.732, 3.172, 15.616], [-0.578, 0.663, 15.598], [-1.834, 4.48, 15.48], [-1.212, 2.579, 16.956], [-2.502, 6.412, 16.961], [-1.904, 4.481, 18.185], [-0.561, 0.679, 18.38], [0.675, 3.248, 18.307], [-3.146, 1.897, 18.406], [0.05, 5.11, 19.581], [-3.755, 3.871, 19.565]]}}], "notes_on_the_results": {"notes": ["the search could add or remove atoms at the chemical potentials given, as if from a reservoir, and the interface energy includes what that gained; had the two crystals been their only source, with pure elements left over, the same cells would give 5.73 J/m², or less if those elements reacted in turn"]}, "run_times": ["structure search with the learned potential PET-MAD (125 atoms): 849 s on 16 vCPUs (AMD EPYC).", "r²SCAN relaxation in our DFT code (125 atoms): 160 s on 16 vCPUs (Intel Xeon).", "r²SCAN single point in our DFT code (125 atoms): 596 s on 16 vCPUs (Intel Xeon)."]}